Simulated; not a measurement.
{"formula": "YBi2TaO7", "space_group": "Imma", "property": "effective masses", "method": {"name": "r²SCAN without spin–orbit coupling or phonons, as the bare bands' conductivity masses, averaged over each edge's carriers at 300 K", "program": "The DFT code and BoltzTraP2 26.3.1"}, "notes": ["A carrier's mass is the harmonic mean over directions.", "The distance to the next band is the least at one k-point, among the states within 0.1 eV of the edge.", "Spin–orbit coupling on its heavy atoms can change the masses markedly.", "Coordinates of k are in the reciprocal axes of the conventional cell.", "The remaining notes are on the crystal's structure and ground state.", "With spin–orbit coupling a gap in r²SCAN is usually too narrow, so it needn't be nearer the real one than the gap without."], "caution": "Some of these results are doubtful; see the notes after them.", "structure": {"cell": {"a": 7.599, "b": 7.675, "c": 10.812}, "sites": [["Y", "4c", 0.25, 0.25, 0.25], ["Bi", "4a", 0, 0, 0], ["Bi", "4d", 0.25, 0.25, 0.75], ["Ta", "4b", 0, 0, 0.5], ["O", "4e", 0, 0.25, 0.1406], ["O", "4e", 0, 0.25, 0.5191], ["O", "4e", 0, 0.25, 0.8691], ["O", "16j", 0.1918, 0.0119, 0.3734]], "relaxed_in": "r²SCAN", "starting_structure": "a calculated one from the Materials Project"}, "values": {"electron_mass_mₑ": 0.83, "electron_masses_by_direction_mₑ": {"along a": 0.44, "along c": 1.1, "along b": 2.1}, "electron_density_of_states_mass_mₑ": 1.5, "effective_density_of_conduction_states_at_300_K_per_cm3": 4.5e+19, "conduction_bottom_at": "zone-boundary point k = (0.5, 0, 0.5)", "distance_to_the_next_conduction_band_eV": 0.3, "hole_mass_mₑ": 4.8, "hole_masses_by_direction_mₑ": {"along a": 1.9, "along b": 14, "along c": 38}, "hole_density_of_states_mass_mₑ": 10, "effective_density_of_valence_states_at_300_K_per_cm3": 8e+20, "valence_top_at": "near k = (0, 0.33, 0)", "distance_to_the_next_valence_band_eV": 0.17}, "ground_state": {"method": "r²SCAN", "program": "dft", "energy_above_hull_meV_per_atom": 76, "magnetic_order": "none"}, "notes_on_the_results": {"notes": ["HSE06 puts the valence top at zone-boundary point k = (0, 0, 1), so the holes' masses may differ from these.", "The remaining notes are on the crystal's structure and ground state.", "Without spin–orbit coupling, a wide gap in r²SCAN of an oxide of Bi is typically within about 10% of the measured edge of absorption."], "on_the_method": {"known_error": "We have no test on bands as narrow as its holes', whose masses depend strongly on the functional, and whose real carriers often hop as small polarons."}}, "run_times": {"this_property": ["r²SCAN single point with band energies, 6 runs (22 atoms, 3×3×3 k-mesh): from 7 s (bands at 42 k-points) to 37 s (bands at 320 k-points) on 16 vCPUs (AMD EPYC), summing to 1.9 min.", "BoltzTraP2, band interpolation and Boltzmann transport (22 atoms, 5 bands, 544 irreducible k-points): 19 s on 4 vCPUs (AMD EPYC).", "Together these used 32 vCPU-minutes."]}}